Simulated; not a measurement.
{"material": "amorphous SiO₂/largely crystalline HfO₂ with an oxide layer of Hg", "family": "dipole layers between amorphous silica and largely crystalline hafnia", "design": {"dopant": "Hg", "codopant": null, "share": 50}, "added_cations_1e14_per_cm2": {"Hg": 7.26}, "method": "Learned potentials made this structure. NEP89 quenched the two films, and PET-MAD relaxed them, and then, with every mass set to 25 u, melted the middle of the stack at 5000 K, held it at 3200 K for 4.5 ps, cooled it to 1400 K in 9 ps and then to 100 K, and relaxed it. r²SCAN at 500 eV (PAW, Γ point, dipole correction) then relaxed it for up to 12 steps, towards 0.12 eV/Å. Atoms tagged 0 stayed where the potentials put them, and those tagged 2 moved as one body. The undoped stacks' and crystalline oxides' values were calculated beforehand in the DFT code, with the same PAW files. A threshold shift is the vacuum step of a blank, which is the same stack with a layer of HfO₂, less this stack's.", "check_against_measurements": "This method missed its check: for six elements, differences between mean shifts were 0.32 V off, where 0.25 was allowed and predicting no change gives 0.44. That supports a large change's direction, and not its size. The other quantities are unchecked. No measured shift was compared for Hg.", "limits": "There is no silicon channel, gate metal or fixed charge, and the layer was put at the interface by hand. The potentials have no explicit long-range electrostatics. PET-MAD's energies favour large dipoles more than r²SCAN's do, so it probably exaggerates differences between layers. The slab's free faces can set its gap. The melt's height is fixed by an assumed volume for each oxide, which the added thickness mostly repeats.", "note": "This is one small glass. Its step scatters from glass to glass by 0.6 to 1.2 V, depending on the layer, so only the mean of many is a prediction. A state's shares are as the DFT code divides it among the atoms, and another division would give other shares.", "zero_of_the_shifts": "The blank only adds HfO₂ to HfO₂, which should shift nothing, yet its vacuum step lies 0.26 ± 0.05 V from that of the stack with no layer, for an unknown cause. So the zero of these shifts is unsure by about that much, and those from the blank were mostly more negative than the measured ones.", "r2SCAN": {"vacuum_step_hafnia_less_silica_eV": -1.23, "slab_gap_eV": 1.841, "highest_filled_state_shares": {"O": 0.93, "Si": 0.0, "Hf": 0.04, "Hg": 0.02}, "lowest_empty_state_shares": {"O": 0.48, "Si": 0.01, "Hf": 0.04, "Hg": 0.47}, "threshold_shift_V": 0.139, "largest_force_left_eV_per_angstrom": 0.101, "dopants": {"Hg": {"effective_coordination_number": 2.65, "oxygen_bond_angstrom": 2.099, "share_of_its_oxygens_on_Si": 0.29, "share_of_its_oxygens_on_Hf": 0.65}}, "Si_O_Si_bridges": 44, "oxygens_on_one_Si": 8, "O_O_bonds": 0}, "structure_from_the_learned_potentials": {"cell_angstrom": [10.5, 10.5, 29.0], "elements": "O O O Si O O Si Si O O O O O O Si O O Si Si O O O Si O O Si Si Si Si O O O Si Si O O O O O O O O O Si O Si O O O O O O Si Si Si O Si O Si O Si O O Si O Si Si O O O O O O O Hf Hf O O O Hf O O O Hf O Hf Hf O O O O Hf O Hf O O Hf O Hf O Hf O O Hf O Hf O O O O O O Hf O O O O Hf Hf Hf O O O O O Hf O Hf O O O Hf Hf Hf O O Hf O Hf O O O O O O O O O Hg Hg Hg O Hg Hg Hg Hg O O O Hg", "tags": "0101010001001100011110011111000000101000011100110011001110000000111100112121111221111222211111112111122221221222211122112221111212112112212211211111111111111111", "positions_angstrom": [[1.491, 1.993, 8.707], [1.942, 4.134, 10.053], [9.067, 2.102, 5.201], [3.588, 9.641, 11.151], [9.126, 8.83, 7.358], [1.232, 6.072, 11.568], [10.117, 4.784, 8.082], [3.852, 3.66, 6.37], [1.049, 8.034, 7.425], [3.974, 8.266, 10.368], [8.272, 7.332, 5.358], [5.706, 0.946, 7.928], [7.342, 2.175, 9.638], [0.198, 1.066, 11.015], [5.2, 6.271, 6.984], [8.322, 10.027, 5.163], [3.523, 3.583, 7.93], [1.118, 0.68, 9.731], [1.783, 4.52, 11.611], [0.698, 3.663, 12.457], [0.316, 10.166, 8.771], [2.605, 4.09, 5.458], [10.39, 8.672, 8.361], [3.978, 1.828, 12.899], [0.882, 9.525, 16.17], [7.275, 2.459, 11.248], [6.605, 10.129, 11.199], [9.625, 3.549, 12.988], [1.323, 4.971, 5.832], [8.034, 4.657, 5.555], [4.728, 7.453, 5.978], [4.507, 6.543, 8.432], [7.152, 0.854, 8.679], [3.943, 8.838, 6.274], [5.023, 10.407, 11.219], [4.949, 4.838, 6.28], [10.255, 5.232, 9.621], [9.481, 3.463, 7.378], [6.614, 1.457, 5.482], [8.233, 0.871, 7.46], [0.058, 4.29, 5.092], [7.174, 10.069, 9.664], [2.998, 9.268, 12.614], [3.484, 7.663, 8.965], [1.112, 4.947, 7.46], [1.286, 8.006, 5.813], [7.29, 0.948, 11.918], [3.778, 2.426, 10.255], [4.82, 10.1, 5.848], [6.773, 6.34, 7.246], [8.557, 3.282, 11.768], [7.116, 8.791, 11.937], [9.26, 3.594, 5.761], [5.319, 1.043, 6.338], [2.698, 3.013, 9.178], [7.865, 7.862, 16.278], [4.269, 2.912, 11.726], [9.29, 6.03, 7.443], [9.034, 8.709, 5.734], [0.013, 8.662, 5.084], [8.076, 6.075, 6.362], [2.578, 8.879, 5.424], [1.52, 6.485, 5.335], [8.101, 0.973, 5.837], [7.382, 6.899, 13.852], [0.738, 6.5, 10.053], [7.352, 8.479, 13.536], [10.29, 7.805, 9.75], [3.565, 8.89, 7.853], [4.25, 2.17, 5.942], [2.125, 6.858, 9.307], [2.486, 10.459, 10.285], [6.897, 5.448, 23.209], [2.046, 3.838, 19.881], [4.185, 5.685, 23.309], [6.369, 7.381, 17.596], [3.322, 4.253, 12.166], [3.331, 9.657, 21.122], [2.978, 0.57, 18.57], [4.301, 1.782, 23.348], [8.209, 0.334, 23.351], [8.876, 9.143, 13.852], [6.963, 3.905, 19.838], [6.068, 2.078, 18.773], [9.544, 2.291, 14.025], [6.966, 7.376, 22.523], [1.403, 3.641, 21.74], [5.263, 7.398, 23.742], [10.483, 3.565, 23.328], [7.099, 5.496, 16.905], [0.354, 7.366, 20.148], [4.191, 9.702, 19.216], [8.038, 2.309, 18.039], [8.456, 2.357, 15.725], [8.32, 1.364, 20.885], [9.371, 6.154, 18.542], [9.559, 9.156, 23.144], [2.174, 5.416, 17.932], [3.77, 5.15, 19.457], [10.001, 3.707, 19.17], [0.705, 5.515, 19.309], [8.025, 8.134, 23.916], [8.312, 6.258, 21.378], [9.175, 5.185, 22.903], [5.692, 2.032, 21.916], [1.172, 9.977, 18.096], [2.715, 2.192, 22.267], [4.895, 5.472, 21.494], [9.639, 9.131, 18.151], [2.331, 5.098, 22.746], [2.98, 0.074, 23.508], [8.484, 9.089, 21.434], [6.387, 3.954, 21.761], [9.258, 4.889, 13.783], [4.841, 6.219, 18.246], [2.61, 8.539, 18.428], [10.258, 6.845, 23.389], [4.174, 9.012, 22.978], [8.472, 5.967, 15.309], [9.794, 1.696, 19.358], [4.632, 3.732, 23.823], [5.493, 0.093, 23.469], [8.02, 3.372, 22.807], [0.551, 0.006, 19.988], [5.179, 8.974, 17.599], [9.04, 7.969, 19.711], [5.834, 0.398, 19.809], [9.386, 1.877, 22.685], [1.942, 3.435, 15.869], [0.207, 0.428, 23.296], [6.798, 3.158, 15.043], [9.454, 9.132, 16.023], [6.829, 0.192, 21.843], [8.299, 4.476, 18.292], [2.477, 6.295, 20.415], [2.878, 7.426, 23.204], [1.688, 0.296, 21.775], [3.992, 6.224, 15.058], [1.295, 6.903, 21.997], [5.8, 8.846, 21.575], [0.293, 2.018, 21.2], [0.094, 5.163, 21.342], [0.837, 8.872, 22.112], [9.18, 4.142, 16.434], [10.201, 6.923, 15.6], [0.378, 1.369, 17.744], [5.426, 1.533, 17.038], [6.084, 9.187, 14.277], [3.708, 7.764, 13.713], [5.403, 4.643, 15.073], [2.491, 2.641, 17.847], [5.872, 3.224, 11.63], [3.132, 7.294, 16.812], [1.002, 5.29, 15.669], [9.838, 10.396, 12.439], [5.842, 0.135, 15.658], [4.512, 3.284, 19.081], [7.127, 7.635, 19.306], [8.523, 0.381, 15.989], [2.919, 2.574, 14.389]]}, "structure_after_r2SCAN": {"cell_angstrom": [10.5, 10.5, 29.0], "elements": "O O O Si O O Si Si O O O O O O Si O O Si Si O O O Si O O Si Si Si Si O O O Si Si O O O O O O O O O Si O Si O O O O O O Si Si Si O Si O Si O Si O O Si O Si Si O O O O O O O Hf Hf O O O Hf O O O Hf O Hf Hf O O O O Hf O Hf O O Hf O Hf O Hf O O Hf O Hf O O O O O O Hf O O O O Hf Hf Hf O O O O O Hf O Hf O O O Hf Hf Hf O O Hf O Hf O O O O O O O O O Hg Hg Hg O Hg Hg Hg Hg O O O Hg", "tags": "0101010001001100011110011111000000101000011100110011001110000000111100112121111221111222211111112111122221221222211122112221111212112112212211211111111111111111", "positions_angstrom": [[1.491, 1.993, 8.707], [1.972, 4.178, 10.014], [9.067, 2.102, 5.201], [3.603, 9.692, 11.093], [9.126, 8.83, 7.358], [1.268, 6.119, 11.548], [10.117, 4.784, 8.082], [3.852, 3.66, 6.37], [1.049, 8.034, 7.425], [3.995, 8.29, 10.363], [8.272, 7.332, 5.358], [5.706, 0.946, 7.928], [7.354, 2.192, 9.607], [0.22, 1.116, 10.984], [5.2, 6.271, 6.984], [8.322, 10.027, 5.163], [3.523, 3.583, 7.93], [1.115, 0.688, 9.701], [1.832, 4.576, 11.568], [0.747, 3.71, 12.386], [0.298, 10.173, 8.763], [2.605, 4.09, 5.458], [10.39, 8.672, 8.361], [4.049, 1.909, 12.891], [1.014, 9.823, 15.983], [7.299, 2.517, 11.207], [6.601, 10.194, 11.186], [9.668, 3.679, 12.903], [1.323, 4.971, 5.832], [8.034, 4.657, 5.555], [4.728, 7.453, 5.978], [4.507, 6.543, 8.432], [7.152, 0.854, 8.679], [3.943, 8.838, 6.274], [5.021, 10.485, 11.141], [4.949, 4.838, 6.28], [10.265, 5.24, 9.62], [9.481, 3.463, 7.378], [6.614, 1.457, 5.482], [8.233, 0.871, 7.46], [0.058, 4.29, 5.092], [7.202, 10.084, 9.668], [3.016, 9.363, 12.561], [3.496, 7.671, 8.967], [1.112, 4.947, 7.46], [1.286, 8.006, 5.813], [7.282, 1.015, 11.899], [3.771, 2.434, 10.254], [4.82, 10.1, 5.848], [6.773, 6.34, 7.246], [8.591, 3.337, 11.702], [7.065, 8.864, 11.944], [9.26, 3.594, 5.761], [5.319, 1.043, 6.338], [2.698, 3.016, 9.172], [8.052, 8.095, 16.125], [4.309, 2.97, 11.692], [9.29, 6.03, 7.443], [9.034, 8.709, 5.734], [0.013, 8.662, 5.084], [8.076, 6.075, 6.362], [2.578, 8.879, 5.424], [1.52, 6.485, 5.335], [8.101, 0.973, 5.837], [7.352, 7.024, 13.828], [0.744, 6.516, 10.04], [7.342, 8.609, 13.542], [10.29, 7.815, 9.75], [3.565, 8.89, 7.853], [4.25, 2.17, 5.942], [2.132, 6.879, 9.297], [2.484, 10.464, 10.22], [7.117, 5.834, 23.044], [2.278, 4.232, 19.721], [4.405, 6.071, 23.144], [6.542, 7.696, 17.448], [3.373, 4.318, 12.113], [3.547, 10.058, 20.943], [3.151, 0.948, 18.339], [4.521, 2.168, 23.184], [8.429, 0.719, 23.186], [8.874, 9.29, 13.785], [7.184, 4.272, 19.686], [6.269, 2.446, 18.636], [9.616, 2.46, 13.974], [7.186, 7.761, 22.358], [1.623, 4.027, 21.575], [5.483, 7.784, 23.577], [10.703, 3.951, 23.163], [7.263, 5.772, 16.808], [0.551, 7.742, 19.984], [4.364, 10.103, 19.03], [8.244, 2.642, 17.918], [8.577, 2.609, 15.69], [8.534, 1.748, 20.722], [9.577, 6.511, 18.377], [9.779, 9.541, 22.979], [2.358, 5.749, 17.746], [4.0, 5.514, 19.345], [10.23, 4.069, 19.016], [0.914, 5.894, 19.143], [8.245, 8.519, 23.751], [8.532, 6.644, 21.213], [9.395, 5.57, 22.738], [5.912, 2.417, 21.751], [1.326, 10.332, 17.898], [2.935, 2.577, 22.102], [5.115, 5.858, 21.329], [9.818, 9.461, 18.0], [2.551, 5.483, 22.581], [3.2, 0.46, 23.343], [8.704, 9.474, 21.269], [6.607, 4.339, 21.596], [9.33, 5.077, 13.601], [4.998, 6.563, 18.061], [2.784, 8.924, 18.272], [10.478, 7.23, 23.224], [4.394, 9.398, 22.813], [8.628, 6.162, 15.174], [10.014, 2.062, 19.211], [4.852, 4.118, 23.658], [5.713, 0.478, 23.304], [8.24, 3.758, 22.642], [0.755, 0.389, 19.805], [5.373, 9.306, 17.462], [9.222, 8.298, 19.576], [6.016, 0.765, 19.64], [9.606, 2.263, 22.521], [1.984, 3.676, 15.751], [0.427, 0.813, 23.131], [6.991, 3.501, 14.943], [9.586, 9.408, 15.907], [7.049, 0.578, 21.678], [8.515, 4.827, 18.164], [2.691, 6.683, 20.239], [3.098, 7.811, 23.039], [1.908, 0.681, 21.61], [4.072, 6.392, 14.991], [1.515, 7.288, 21.832], [6.02, 9.232, 21.41], [0.521, 2.4, 21.041], [0.312, 5.539, 21.173], [1.057, 9.257, 21.947], [9.353, 4.425, 16.297], [10.359, 7.152, 15.379], [0.501, 1.706, 17.538], [5.645, 1.882, 16.907], [6.101, 9.338, 14.298], [3.75, 7.865, 13.63], [5.546, 4.911, 14.987], [2.672, 3.032, 17.728], [5.901, 3.293, 11.563], [3.286, 7.621, 16.698], [1.166, 5.558, 15.5], [9.82, 10.477, 12.373], [5.96, 0.406, 15.57], [4.722, 3.647, 18.966], [7.312, 7.96, 19.144], [8.594, 0.619, 15.895], [2.972, 2.729, 14.339]]}, "run_times": ["melt and quench of 2 cells with the learned potential PET-MAD, 64 runs (160 atoms): 2,447 to 7,797 s each on 4 vCPUs (AMD EPYC, Intel Xeon).", "r²SCAN relaxation, 121 runs (160 atoms): 114 to 1,939 s each on 16 vCPUs (AMD EPYC, Intel Xeon).", "HSE06 single point, 3 runs (160 atoms): 553 to 1,151 s each on 16 vCPUs (AMD EPYC, Intel Xeon)."]}